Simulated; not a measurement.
{"formula": "TaNbC2", "space_group": "P4/mmm", "property": "electron–phonon coupling and superconductivity", "method": {"name": "Harmonic phonons and their coupling to the electrons by linear response in PBEsol, with spin–orbit coupling, and then the isotropic Eliashberg equations, with an assumed μ* of 0.13, the conventional value (arXiv:cond-mat/9604124), which we take at the phonons' root mean square energy", "program": "dft", "known_error": "In our tests on 11 heavy superconductors it gave 0.4 to 3.4 times the measured transition temperatures, and typically 0.8 times."}, "notes": ["The mesh of phonons stands for a supercell 13 Å wide. The electrons' smearing of 0.4 eV, with which the phonons were calculated, can hide a weak charge-density wave. For the sums over the Fermi surface, the phonons and their coupling were interpolated onto a much denser mesh.", "Our own script gets the gap at 0 K, which is Δ and not 2Δ, from the isotropic transition by Mitrović's fit, the coherence length from that gap, and the penetration depth from λ and the plasma energy, as means over directions for a crystal without defects.", "It's in PBEsol since we don't run r²SCAN's linear response with spin–orbit coupling."], "caution": "Some of these results are doubtful; see the notes after them.", "structure": {"cell": {"a": 3.163, "c": 4.468}, "sites": [["Ta", "1a", 0, 0, 0], ["Nb", "1d", 0.5, 0.5, 0.5], ["C", "1b", 0, 0, 0.5], ["C", "1c", 0.5, 0.5, 0]], "relaxed_in": "r²SCAN", "starting_structure": "a calculated one from the Open Quantum Materials Database"}, "values": {"electron_phonon_coupling_lambda": 0.77, "lambda_by_the_element_that_moves": {"Ta": 0.28, "Nb": 0.31, "C": 0.18}, "three_lowest_branches_share_of_lambda_percent": 34, "most_strongly_coupled_share_of_the_zone_that_gives_half_of_lambda_percent": 32, "superconducting_temperature_K": 9.5, "superconducting_temperature_at_other_mu_star_K": {"0.10": 12, "0.16": 7.1}, "superconducting_temperature_anisotropic_K": 9.6, "superconducting_temperature_by_mcmillans_formula_K": 11, "superconducting_temperature_by_allen_and_dynes_formula_K": 11, "superconducting_gap_meV": 1.5, "gap_spread_percent": 26, "london_penetration_depth_nm": 34, "coherence_length_nm": 69, "sommerfeld_coefficient_with_phonon_enhancement_mJ_per_K2_per_mol_of_formula_units": 5.6, "states_of_both_spins_at_fermi_level_per_eV_per_atom": 0.33, "plasma_energy_eV": 7.8, "root_mean_square_fermi_speed_1e6_m_per_s": 0.87, "coupling_weighted_logarithmic_mean_phonon_energy_meV": 26, "coupling_weighted_root_mean_square_phonon_energy_meV": 40, "lambda_times_mean_square_phonon_energy_meV2": 1300, "phonon_energy_below_which_half_of_lambda_lies_meV": 21, "highest_phonon_energy_meV": 84}, "ground_state": {"method": "r²SCAN", "program": "dft", "energy_above_hull_meV_per_atom": 23, "magnetic_order": "none"}, "notes_on_the_results": {"notes": ["The values aren't for the structure given, but for the one to which it relaxes again in PBEsol without spin–orbit coupling, where its volume is 1.8% smaller.", "The anisotropic transition temperature is from equations that let the gap vary over the Fermi surface, and follow the density of states away from the Fermi level. At a quarter of that temperature, the middle 90% of the states at the Fermi level have gaps of 1.30 to 1.69 meV, a spread of 26% of their mean.", "With an eighth of the points on the mesh for the Fermi surface, λ comes out 1% lower, and the transition 0.2 K lower. The full mesh's density of states is within 3% of the converged one. The phonons' own mesh wasn't refined.", "The remaining notes are on the crystal's structure and ground state.", "The crystal lies 23 meV per atom above another structure of this formula, one from our own calculations in space group P6_3/mmc."]}, "run_times": {"this_property": ["PBEsol single point (4 atoms, 245 k-points): 5 s on 4 vCPUs (Intel Xeon).", "PBEsol relaxation, 2 runs (4 atoms): 10 s (810 k-points, 5 steps) and 23 s (4,500 k-points, 6 steps) on 4 vCPUs (Intel Xeon).", "PBEsol+SOC DFPT electron–phonon coupling with its ground state, Boltzmann resistivity and Eliashberg equations (4 atoms, 864 k-points, 32-point q-mesh, 16,384-point fine k- and q-mesh): 14 min on 60 vCPUs (Intel Xeon).", "Together these used 14 vCPU-hours."]}}